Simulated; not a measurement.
{"formula": "Rh2TiAl", "space_group": "I4/mmm", "property": "surface energy and work function", "of": {"face": "(1 1 2)", "termination": "Rh2TiAl, with Rh2TiAl at 2.18 Å beneath it as cut"}, "method": {"name": "r²SCAN on a slab", "program": "dft", "known_error": "In our r²SCAN tests, work functions were 0.2 eV too low on average and up to 0.7 (37 faces of 16 crystals), and five elements' mean surface energies within 21% of measurement; compounds' are untested."}, "notes": ["The surface stress is rough: in our test on one face of a metal, it went from 0.8 to 1.9 N/m with the mesh and the thickness.", "The cut breaks 15.6 Rh–Al (2.64 Å), 15.6 Rh–Ti (2.64 Å), 7.8 Rh–Rh (2.92 Å) and 7.8 Ti–Al (2.92 Å) bonds per nm², for the two new faces together.", "The slab is bare and stoichiometric. A learned potential (PET-OMat) chose its cut and starting positions, from which r²SCAN relaxed it. A reconstruction may have been missed, and no other thickness was tried."], "values": {"surface_energy_J_per_m2": 1.95, "work_function_eV": 4.49, "tensile_surface_stress_averaged_over_directions_N_per_m": 2.3, "outer_atoms_move_out_from_slab_middle_A": {"Rh": -0.17, "Ti": -0.05, "Al": 0.08}}, "structure": {"cell": {"a": 4.134, "c": 6.566}, "sites": [["Rh", "4d", 0, 0.5, 0.25], ["Ti", "2a", 0, 0, 0], ["Al", "2b", 0, 0, 0.5]], "relaxed_in": "r²SCAN", "starting_structure": "a calculated one from the Open Quantum Materials Database", "slab": {"atoms": 28, "thickness_A": 15.3, "surface_cell": {"a": 4.4, "b": 5.85, "gamma": 90.0}}}, "ground_state": {"method": "r²SCAN", "program": "dft", "energy_above_hull_meV_per_atom": 0, "magnetic_order": "none"}, "run_times": {"this_property": ["The learned potential PET-OMat, first guess at the structure, which DFT may not use (4 atoms): 7 s on 4 vCPUs (Intel Xeon).", "The learned potential PET-OMat, screening and relaxations of candidate slabs, 3 runs (at most 112 atoms): from 23 s (1 face) to 97 s (14 faces) on 16 vCPUs, summing to 2.6 min.", "r²SCAN relaxation in a fixed cell (28 atoms, 63 k-points, cell with vacuum, 5 steps): 35 s on 16 vCPUs (AMD EPYC).", "r²SCAN single point, 2 runs: 19 s (4 atoms, 3,900 k-points) and 87 s (28 atoms, 130 k-points, cell with vacuum) on 4 vCPUs (AMD EPYC 9R45).", "r²SCAN relaxation in a fixed cell, 6 runs (cell with vacuum): from 13 s (20 atoms, 81 k-points, 5 steps) to 2.0 min (32 atoms, 45 k-points, 6 steps) on 16 vCPUs, summing to 5.1 min.", "r²SCAN single point, 8 runs: from 16 s (8 atoms, 2,000 k-points) to 2.7 min (40 atoms, 100 k-points, cell with vacuum) on 16 vCPUs, summing to 8.8 min.", "r²SCAN single point, 2 runs (4 atoms): 47 s (3,920 k-points) and 64 s (3,724 k-points) on 4 vCPUs (Intel Xeon).", "Together these used 4.8 vCPU-hours.", "These runs were for 7 cuts of its faces together."]}}